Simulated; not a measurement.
{"formula": "V2Fe3Rh3", "space_group": "Pmmm", "property": "Bader charges", "method": {"name": "r²SCAN, with Bader's analysis of the density", "program": "our DFT code", "known_error": "In our tests on over 100 crystals, our DFT code's and VASP's mean charges of an element differed by 0.01 e in the median, and by about 0.3 e at most, in perchlorates, where our DFT code's match a calculation with all the electrons."}, "notes": ["Sites are numbered by element in the order of the structure's list, and are given only where an element's atoms differ by 0.05 e or more.", "A Bader charge is not an oxidation state: in a salt it's usually smaller, and in an alloy it also counts how the atoms share the space.", "Our own script averages the atoms' charges, and gives any maximum of the density on a bond between two like atoms of a non-metal or metalloid to those atoms.", "Electrons between the atoms, as in an electride, count as an atom's unless the density has a maximum there.", "The remaining notes are on the crystal's structure and ground state.", "r²SCAN puts the magnetic metals Cr, Fe and Co too low in energy beside many of their compounds, so one that has been made can seem unstable, most of all where that element is among its competing phases.", "r²SCAN can give a metal moments that are too large, or that the real one lacks, and can choose the wrong order."], "structure": {"cell": {"a": 3.616, "b": 3.785, "c": 7.654}, "sites": [["V", "2q", 0, 0, 0.2517], ["Fe", "1b", 0.5, 0, 0], ["Fe", "1e", 0, 0.5, 0], ["Fe", "1g", 0, 0.5, 0.5], ["Rh", "1d", 0.5, 0, 0.5], ["Rh", "2t", 0.5, 0.5, 0.2436]], "relaxed_in": "r²SCAN", "starting_structure": "a calculated one from the Alexandria database"}, "values": {"mean_charges_e": {"V": 1.09, "Fe": 0.18, "Rh": -0.91}, "charges_of_unlike_sites_e": {"Fe1": 0.03, "Fe2": 0.14, "Fe3": 0.36, "Rh1": -0.8, "Rh2": -0.96}, "mean_basin_volumes_Å3": {"V": 9.8, "Fe": 11.7, "Rh": 16.7}}, "ground_state": {"method": "r²SCAN", "program": "our DFT code", "energy_above_hull_meV_per_atom": 42, "magnetic_order": "ferrimagnetic"}, "run_times": {"this_property": ["Our DFT code, r²SCAN single point with Bader charges (8 atoms, 880 k-points, spin-polarised): 46 s on 16 vCPUs (AMD EPYC)."]}}